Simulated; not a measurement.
{"formula": "C12H19NO3", "space_group": "P1", "property": "relaxed structure and formation energy", "method": {"name": "r²SCAN+rVV10", "program": "dft", "known_error": "On molecular and organic crystals with hydrogen in our tests, none with a Hubbard U, it put 14 formation energies 0.1 eV per atom below their measured enthalpies, and made volumes 5% too small, on average. Its competing phases and elements may have used any of our builds. Put on one zero, their energies agreed within 0.13 meV per atom in nine of ten, but about one magnetic run in fifty ended in another state."}, "notes": ["The hull is built from a list of measured and predicted phases of these elements, in the same method. Most of those were relaxed by a learned potential and then loosely by DFT, which in a few left the potential's cell as it was.", "The formation energy leaves out zero-point energy, which matters with so much hydrogen, and in our tests those of compounds rich in N–H bonds lay 0.06 to 0.19 eV per atom below their measured enthalpies.", "The cohesive energy is relative to free atoms, and not to free molecules.", "An organic compound can lie far above the hull and still keep, since its bonds change only over high barriers.", "The groups are judged by their atoms' distances, and leave out bonds to metals.", "A label such as C1 counts that element's sites, in the structure's order.", "The formation energy is relative to graphite, H₂ molecules, O₂ molecules and N₂ molecules.", "Our list of phases has no other structure of this formula, so none was compared.", "In a crystal of molecules, the gap in r²SCAN+rVV10 was typically 35 to 45% narrower than by G₀W₀ in our tests."], "values": {"formation_energy_eV_per_atom": -0.292, "energy_above_hull_meV_per_atom": 118, "cohesive_energy_eV_per_atom": 4.58, "band_gap_eV": 4.54, "gap_is_direct": false, "least_direct_gap_eV": 4.58, "density_g_per_cm3": 1.26, "volume_Å3_per_atom": 8.45, "magnetic_order": "none", "covalent_groups_of_non_metals_per_formula_unit": {"C10H16NO": 1, "C2H3O2": 1}, "dimensions_of_bonding": 0, "is_polar": true, "nearest_neighbours_Å": {"H–O": 0.99, "H–N": 1.05, "C–H": 1.08, "C–O": 1.25, "C–C": 1.39}, "neighbours": {"C1 and C14": "3 C at 1.39 to 1.52 Å", "C2, C4, C10 and C24": "3 H at 1.09 Å and 1 C at 1.51 to 1.52 Å", "C3 and C15": "1 H at 1.10 Å, 1 O at 1.40 to 1.41 Å and 2 C at 1.52 to 1.54 Å", "C5, C8, C11, C12, C13, C16, C18, C20, C21 and C23": "1 H at 1.08 to 1.09 Å and 2 C at 1.39 to 1.40 Å (C–C–C 119 to 121°)", "C6 and C22": "2 O at 1.25 to 1.27 Å (123 to 124° apart) and 1 C at 1.51 Å", "C7 and C17": "1 H at 1.09 to 1.10 Å, 1 N at 1.49 to 1.50 Å and 2 C at 1.51 to 1.54 Å", "C9 and C19": "3 H at 1.09 Å and 1 N at 1.48 Å", "H1, H2, H3, H5, H6, H7, H8, H9, H10, H12, H14, H15, H16, H17, H18, H19, H20, H21, H23, H24, H25, H26, H27, H28, H30, H31, H32, H34, H35, H36, H37 and H38": "1 C at 1.08 to 1.10 Å", "H4, H13, H22 and H33": "1 N at 1.05 to 1.06 Å, facing 1 O at 1.64 to 1.74 Å (N–H···O 162 to 173°)", "H11 and H29": "1 O at 0.99 Å, facing 1 O at 1.65 to 1.74 Å (O–H···O 167 to 168°)", "O1, O2, O4 and O5": "1 C at 1.25 to 1.27 Å", "O3 and O6": "1 H at 0.99 Å and 1 C at 1.40 to 1.41 Å", "N1 and N2": "2 H at 1.05 to 1.06 Å (109° apart) and 2 C at 1.48 to 1.50 Å (C–N–C 114 to 115°)"}, "lowest_mixture_of_other_formulas": [{"formula": "CH4", "space_group": "I-43m", "share_of_atoms": 0.357, "formation_energy_eV_per_atom": -0.258, "structure_is_from": "the Materials Project"}, {"formula": "C", "share_of_atoms": 0.271}, {"formula": "NH3·H2O", "space_group": "Pbca", "share_of_atoms": 0.2, "formation_energy_eV_per_atom": -0.675}, {"formula": "H2O", "space_group": "R-3", "share_of_atoms": 0.171, "formation_energy_eV_per_atom": -1.067, "structure_is_from": "the Materials Project"}], "energy_above_that_mixture_meV_per_atom": 118}, "structure": {"cell": {"a": 5.873, "b": 10.498, "c": 11.197, "alpha": 109.56, "beta": 103.11, "gamma": 104.65}, "sites": [["C", "1a", 0, 0, 0], ["C", "1a", 0.0035, 0.6617, 0.7322], ["C", "1a", 0.0801, 0.996, 0.1369], ["C", "1a", 0.0974, 0.1149, 0.5111], ["C", "1a", 0.0801, 0.0972, 0.8398], ["C", "1a", 0.1145, 0.4035, 0.3383], ["C", "1a", 0.1362, 0.8584, 0.127], ["C", "1a", 0.1604, 0.0916, 0.9643], ["C", "1a", 0.2054, 0.7215, 0.2683], ["C", "1a", 0.356, 0.8538, 0.0791], ["C", "1a", 0.4515, 0.4743, 0.9306], ["C", "1a", 0.4637, 0.4675, 0.8062], ["C", "1a", 0.6078, 0.4277, 1.0057], ["C", "1a", 0.635, 0.4158, 0.7559], ["C", "1a", 0.6535, 0.4135, 0.6222], ["C", "1a", 0.6777, 0.9199, 0.785], ["C", "1a", 0.743, 0.5682, 0.6309], ["C", "1a", 0.7598, 0.9122, 0.9081], ["C", "1a", 0.7679, 0.6912, 0.4752], ["C", "1a", 0.7746, 0.373, 0.9547], ["C", "1a", 0.7881, 0.3676, 0.8306], ["C", "1a", 0.8295, 0.0143, 0.428], ["C", "1a", 0.8374, 0.0132, 0.7507], ["C", "1a", 0.8544, 0.2897, 0.2632], ["H", "1a", 0.0182, 0.6511, 0.827], ["H", "1a", 0.044, 0.7758, 0.753], ["H", "1a", 0.0371, 0.6317, 0.1943], ["H", "1a", 0.044, 0.8784, 0.2999], ["H", "1a", 0.1087, 0.2162, 0.5862], ["H", "1a", 0.1434, 0.6269, 0.6946], ["H", "1a", 0.1957, 0.0612, 0.5612], ["H", "1a", 0.1944, 0.1371, 0.4435], ["H", "1a", 0.2073, 0.1693, 0.8138], ["H", "1a", 0.2186, 0.7267, 0.3685], ["H", "1a", 0.2741, 0.2058, 0.2457], ["H", "1a", 0.3165, 0.8621, 0.9829], ["H", "1a", 0.3607, 0.9422, 0.3302], ["H", "1a", 0.3937, 0.7545, 0.0666], ["H", "1a", 0.3721, 0.7078, 0.2481], ["H", "1a", 0.3479, 0.159, 0.0348], ["H", "1a", 0.3151, 0.5123, 0.9677], ["H", "1a", 0.3344, 0.4986, 0.7461], ["H", "1a", 0.5233, 0.9455, 0.1512], ["H", "1a", 0.4645, 0.3576, 0.546], ["H", "1a", 0.4884, 0.8532, 0.7158], ["H", "1a", 0.5635, 0.4797, 0.4213], ["H", "1a", 0.5937, 0.4312, 0.1016], ["H", "1a", 0.6061, 0.6171, 0.6544], ["H", "1a", 0.6358, 0.8381, 0.9336], ["H", "1a", 0.6204, 0.73, 0.4968], ["H", "1a", 0.7521, 0.6682, 0.371], ["H", "1a", 0.7122, 0.3386, 0.2521], ["H", "1a", 0.739, 0.2415, 0.5371], ["H", "1a", 0.7716, 0.0216, 0.656], ["H", "1a", 0.8109, 0.2287, 0.3225], ["H", "1a", 0.8385, 0.2146, 0.1642], ["H", "1a", 0.8833, 0.5218, 0.4722], ["H", "1a", 0.8944, 0.3336, 1.0106], ["H", "1a", 0.9175, 0.325, 0.7903], ["H", "1a", 0.9506, 0.773, 0.5412], ["H", "1a", 0.922, -0.0071, 0.1745], ["H", "1a", 0.9672, 0.7635, 0.0602], ["O", "1a", 0.1469, 0.5175, 0.4355], ["O", "1a", 0.2922, 0.3759, 0.3004], ["O", "1a", 0.2976, 0.1122, 0.2308], ["O", "1a", 0.6531, 0.0556, 0.4516], ["O", "1a", 0.7951, 0.8933, 0.3381], ["O", "1a", 0.8196, 0.3482, 0.5798], ["N", "1a", 0.1897, 0.8585, 0.2642], ["N", "1a", 0.7375, 0.556, 0.4938]], "relaxed_in": "r²SCAN+rVV10", "before_relaxation": {"source": "a measured one from the Crystallography Open Database", "space_group": "P1", "cell": {"a": 5.964, "b": 10.412, "c": 11.74, "alpha": 108.17, "beta": 104.56, "gamma": 104.09}, "sites": [["C", "1a", 0, 0, 0], ["C", "1a", 0.0005, 0.6549, 0.7263], ["C", "1a", 0.0795, 0.9969, 0.1321], ["C", "1a", 0.086, 0.1075, 0.5092], ["C", "1a", 0.0883, 0.0818, 0.8395], ["C", "1a", 0.1128, 0.4047, 0.3478], ["C", "1a", 0.1204, 0.8552, 0.127], ["C", "1a", 0.1654, 0.079, 0.9604], ["C", "1a", 0.1947, 0.7232, 0.2717], ["C", "1a", 0.3259, 0.835, 0.0782], ["C", "1a", 0.4666, 0.4654, 0.9139], ["C", "1a", 0.4746, 0.4591, 0.7959], ["C", "1a", 0.6254, 0.4188, 0.9864], ["C", "1a", 0.642, 0.4088, 0.7485], ["C", "1a", 0.6552, 0.4079, 0.6208], ["C", "1a", 0.6805, 0.9285, 0.7955], ["C", "1a", 0.7427, 0.5623, 0.6277], ["C", "1a", 0.7584, 0.9244, 0.9158], ["C", "1a", 0.7633, 0.6906, 0.4804], ["C", "1a", 0.7875, 0.3653, 0.9388], ["C", "1a", 0.7963, 0.361, 0.8217], ["C", "1a", 0.8248, 0.01, 0.4241], ["C", "1a", 0.8456, 0.0088, 0.7579], ["C", "1a", 0.8548, 0.299, 0.2649], ["H", "1a", 0.0108, 0.647, 0.8067], ["H", "1a", 0.032, 0.7537, 0.7375], ["H", "1a", 0.0472, 0.6483, 0.2116], ["H", "1a", 0.0657, 0.8829, 0.2918], ["H", "1a", 0.0836, 0.1929, 0.5706], ["H", "1a", 0.121, 0.6222, 0.697], ["H", "1a", 0.1651, 0.0579, 0.5533], ["H", "1a", 0.1758, 0.1339, 0.4577], ["H", "1a", 0.2102, 0.1423, 0.8126], ["H", "1a", 0.2122, 0.7353, 0.3686], ["H", "1a", 0.2752, 0.1793, 0.2416], ["H", "1a", 0.2925, 0.8411, 0.9961], ["H", "1a", 0.3276, 0.9311, 0.3113], ["H", "1a", 0.3359, 0.742, 0.0699], ["H", "1a", 0.3372, 0.7073, 0.2536], ["H", "1a", 0.3382, 0.1343, 0.0236], ["H", "1a", 0.3452, 0.4983, 0.9456], ["H", "1a", 0.3512, 0.4833, 0.7406], ["H", "1a", 0.4799, 0.9089, 0.1375], ["H", "1a", 0.4842, 0.3593, 0.5526], ["H", "1a", 0.5092, 0.8773, 0.7416], ["H", "1a", 0.5904, 0.4878, 0.4402], ["H", "1a", 0.6152, 0.4213, 0.0636], ["H", "1a", 0.6322, 0.6043, 0.6476], ["H", "1a", 0.6322, 0.8733, 0.9426], ["H", "1a", 0.6332, 0.7233, 0.4966], ["H", "1a", 0.7302, 0.6683, 0.3916], ["H", "1a", 0.7425, 0.3507, 0.257], ["H", "1a", 0.749, 0.2544, 0.5477], ["H", "1a", 0.7872, 0.0093, 0.6706], ["H", "1a", 0.8047, 0.2336, 0.3035], ["H", "1a", 0.8531, 0.2457, 0.1814], ["H", "1a", 0.8565, 0.5235, 0.4814], ["H", "1a", 0.8915, 0.332, 0.986], ["H", "1a", 0.9082, 0.3273, 0.7876], ["H", "1a", 0.9302, 0.7663, 0.5436], ["H", "1a", 0.9496, 0.0061, 0.1679], ["H", "1a", 0.9582, 0.7773, 0.0736], ["O", "1a", 0.1431, 0.5151, 0.4389], ["O", "1a", 0.2901, 0.3722, 0.3196], ["O", "1a", 0.3042, 0.1077, 0.2184], ["O", "1a", 0.6492, 0.0462, 0.4483], ["O", "1a", 0.7951, 0.8972, 0.3329], ["O", "1a", 0.818, 0.3423, 0.5807], ["N", "1a", 0.1813, 0.8602, 0.2612], ["N", "1a", 0.7354, 0.5544, 0.4982]]}}, "measured": ["The calculation began from the structure of COD 2100460 (Acta Crystallographica B, 2006, doi:10.1107/S0108768106012018)."], "notes_on_the_results": {"notes": ["DFT reaches this structure both by itself and after a learned potential has taken the relaxation's first steps. No distortion of lower symmetry was looked for, except any that an order of spins or orbitals brings, so the crystal may be unstable against one.", "Its volume ends 6% smaller than in the measured structure from which it began. The calculation leaves out thermal and zero-point expansion.", "The strongest bonds, judged by their lengths, form separate C₁₀H₁₆ON and C₂H₃O₂ groups, and the shortest contact between those is H–O at 1.64 Å. Between atoms other than H it is O–O at 2.62 Å.", "No moments survive from a start with parallel spins.", "The band gap is indirect, from the zone-boundary point k = (0.5, −0.5, 0) to the zone-boundary point k = (0, 0.5, 0). The least direct gap lies at the zone-boundary point k = (0.5, 0, −0.5). Here k is in the reciprocal axes of the conventional cell."]}, "run_times": {"relaxation_and_ground_state": ["The learned potential PET-MAD, first guess at the structure, which DFT may not use (70 atoms): 1.7 min on 4 vCPUs (AMD EPYC).", "r²SCAN+rVV10 single point, 2 runs (70 atoms, 24 k-points, spin-polarised): 37 to 38 s each on 16 vCPUs (Intel Xeon).", "r²SCAN+rVV10 relaxation, 3 runs (70 atoms): from 57 s (12 k-points, 12 steps) to 97 s (24 k-points, 13 steps) on 16 vCPUs (Intel Xeon), summing to 3.6 min.", "r²SCAN+rVV10 single point with band energies, 2 runs (70 atoms, 24 k-points): 40 s (bands at 37 k-points) and 65 s (bands at 81 k-points) on 16 vCPUs (Intel Xeon).", "Together these used 1.9 vCPU-hours."]}}